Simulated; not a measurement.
{"formula": "BiHgTeI", "space_group": "P3m1", "property": "Bader charges", "method": {"name": "r²SCAN+rVV10, with Bader's analysis of the density", "program": "our DFT code", "known_error": "In our tests on over 100 crystals, our DFT code's and VASP's mean charges of an element differed by 0.01 e in the median, and by about 0.3 e at most, in perchlorates, where our DFT code's match a calculation with all the electrons."}, "notes": ["A Bader charge is not an oxidation state: in a salt it's usually smaller, and in an alloy it also counts how the atoms share the space.", "Our own script averages the atoms' charges, and gives any maximum of the density on a bond between two like atoms of a non-metal or metalloid to those atoms.", "The values leave out spin–orbit coupling.", "The remaining notes are on the crystal's structure and ground state.", "The ground state's two gaps alone don't show whether spin–orbit coupling has inverted the bands.", "Without spin–orbit coupling, the gap in r²SCAN+rVV10 of a compound of Pb, Bi or Po can be far wider than the real one, as it is in PbTe and Bi₂Te₃.", "With spin–orbit coupling a gap in r²SCAN+rVV10 is usually too narrow, unless the bands are inverted, so it needn't be nearer the real one than the gap without."], "structure": {"cell": {"a": 4.305, "c": 10.152}, "sites": [["Bi", "1a", 0, 0, 0], ["Hg", "1b", "1/3", "2/3", 0.437], ["Te", "1c", "2/3", "1/3", 0.1714], ["I", "1b", "1/3", "2/3", 0.7913]], "relaxed_in": "r²SCAN+rVV10", "starting_structure": "a calculated one from the Alexandria database"}, "values": {"mean_charges_e": {"Bi": 0.88, "Hg": 0.0, "Te": -0.43, "I": -0.45}, "mean_basin_volumes_Å3": {"Bi": 26.4, "Hg": 46.1, "Te": 39.6, "I": 47.6}}, "ground_state": {"method": "r²SCAN+rVV10", "program": "our DFT code", "energy_above_hull_meV_per_atom": 107, "magnetic_order": "none"}, "run_times": {"this_property": ["Our DFT code, r²SCAN+rVV10 single point with Bader charges (4 atoms, 243 k-points): 18 s on 4 vCPUs (Intel Xeon)."]}}